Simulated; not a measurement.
{"subject": "Diffusion of one Ru adatom at a B step (with a triangular microfacet) of Re(0001)", "series": ["Adatoms at a B step (with a triangular microfacet) of Re(0001), in which the adatom changes", "Ru adatoms at a B step (with a triangular microfacet) of metals' close-packed faces, in which the substrate's metal changes"], "substrate": "The cell has Re₁₀₈ and one adatom, in 8.25 × 19.58 Å at 90°, and is 25.1 Å high. It was cut from the hcp crystal (a = 2.752 Å in r²SCAN+rVV10, and r²SCAN+rVV10's c/a of 1.618), with close-packed rows along x, and its lowest 54 atoms are held. The slab is the vicinal (1 0 -1 8) face, whose straight steps have no kinks and lie only four or five rows apart. The clean slab was relaxed in each semilocal method, also from one random shake, which found nothing lower by over 0.02 eV. No other reconstruction was tried, whatever the real face does.", "method": {"r²SCAN+rVV10": "Plane-wave PAW in the DFT code, with a cutoff of 450 eV (the middle of a smooth one), 4 × 2 k-points shifted off Γ, Gaussian smearing of 0.15 eV extrapolated to zero, and a dipole correction. Spin is collinear, with a free moment. Each site and saddle is converged to 0.03 eV/Å on DFT's own forces, and each saddle's DFT curvature along its path is negative or nearly zero, unless a doubt says otherwise. Forces had an SCF tolerance of 1e-6 eV an atom, which is looser than the default. Each energy had the default, and the program's search for lower electronic states.", "PBEsol": "Converged in the same way at its own lattice constant (-0.0%), with a cutoff of 420 eV. Its points began at r²SCAN+rVV10's, and it had no search of its own for other sites or paths.", "RPBE": "Converged in the same way at its own lattice constant (+1.2%), with a cutoff of 420 eV. r²SCAN+rVV10's points didn't give its barriers, so it had a search of its own, from those paths.", "search": "The learned potential PET-MAD-S v1.6.0, corrected to this case's 42 r²SCAN+rVV10 points, proposed the structures. From 17 unlike places it found 9 sites and traced 7 paths between sites, and 1 exchange with one surface atom, of which DFT followed the lowest if it came within about 0.6 eV of the hops. Every energy here is DFT's, but which sites a saddle joins, and the stability of each point in other directions, rest on that corrected potential.", "left_out": "The energies have no zero-point or thermal part, and no spin–orbit coupling. The cell is neutral, and the surface has no defects but those named."}, "known_errors": ["Against 5 measured barriers along steps, r²SCAN+rVV10's median error is 35% (0.27 eV), and against 10 measured Ehrlich–Schwoebel barriers it is 0.15 eV (120% of their mean size), with 0.68 eV the worst. PBEsol's are 39% and 136%, and RPBE's 30% and 98%. Always guessing the median measured value would err by 18% and 0.05 eV (44%), so both miss our marks. It was noticed afterwards that one measured descent probably counts from a trap at the step's brink. Counted so, r²SCAN+rVV10's median error falls to 0.10 eV (85%), which still misses. Real steps have kinks, at which descent can be easier. On flat faces, mostly of metals, r²SCAN+rVV10's barriers have a median error of 26% against 87 measurements, which misses our mark of 20%.", "Against 26 measured adsorption energies of metal atoms, nearly all on metals, r²SCAN+rVV10's median error is 26% (0.53 eV; always guessing the measured median gives 15%), and it binds too strongly in 21. That misses our mark of 10%.", "A harder search from other starts, begun on another potential, was made for 7 random cases of this sort (1 slower one had not ended, and may do worse). It changed none of 27 barriers by over 0.03 eV, and 1 more had a value in only one of the searches. Rearranged structures are only met by chance, and it met one over 0.1 eV below the usual search's lowest in none of those cases.", "In 4 random cases at steps, one more layer with a finer k-mesh and more vacuum changed barriers by a mean of 0.02 eV (4% of their mean size) and at most 0.05 eV, and adsorption energies by a mean of 0.01 eV (1% or less of their mean size) and at most 0.01 eV. It changed one case's Ehrlich–Schwoebel barriers by more, from +0.09 to -0.06 eV by a hop, and from -0.07 to -0.16 by exchange. Wider terraces weren't tried. "], "meanings": "An adsorption energy is from the clean slab and the free atom, and is negative where the atom binds. The terrace's hop runs along the step, between the first and second rows behind the edge's own. A barrier for descending counts from the lowest site at the brink, or from the terrace's if the brink has none. An Ehrlich–Schwoebel barrier is the descent's saddle less that of the terrace's hop. In an exchange the adatom takes the place of an atom of the edge, and pushes it out to the step's foot. Exchange on the terrace and along the foot isn't covered, though on some (100) faces it is the terrace's easier move.", "energies_eV": {"barrier for hopping on the terrace": {"r²SCAN+rVV10": 0.474, "PBEsol": 0.517, "RPBE": 0.464}, "barrier for hopping along the step's foot": {"r²SCAN+rVV10": 0.471, "PBEsol": 0.585, "RPBE": 0.486}, "barrier for descending by a hop": {"r²SCAN+rVV10": 0.727, "PBEsol": 0.858, "RPBE": 0.653}, "Ehrlich–Schwoebel barrier, by a hop": {"r²SCAN+rVV10": 0.32, "PBEsol": 0.439}, "barrier for descending by exchange": {"r²SCAN+rVV10": 0.691, "PBEsol": 0.694, "RPBE": 0.729}, "Ehrlich–Schwoebel barrier, by exchange": {"r²SCAN+rVV10": 0.284, "PBEsol": 0.275}, "energy at the step's foot, from the terrace": {"r²SCAN+rVV10": -0.73, "PBEsol": -0.769, "RPBE": -0.549}, "adsorption energy at the step's foot": {"r²SCAN+rVV10": -6.378, "PBEsol": -7.439, "RPBE": -5.791}}, "agreement_between_methods": ["The barrier for hopping along the step's foot spans 0.114 eV among these 3 methods, or 22% of their mean size.", "The adsorption energy at the step's foot spans 1.648 eV among these 3 methods, or 25% of their mean size.", "Of descent by a hop and descent by exchange, descent by a hop is lower in RPBE, while descent by exchange is lower in r²SCAN+rVV10 and PBEsol.", "They agree on the sign of each energy that more than one of them gives."], "rates_per_second": {"about": "At 25, 100, 250 and 400 °C, for crossing one copy of that saddle from the site that its barrier counts from, by transition-state theory with no tunnelling or recrossing. Every method takes r²SCAN+rVV10's prefactors, which treat the adatom alone, on a held slab, as a quantum harmonic oscillator. The prefactors haven't been checked against measurements, and an error of 0.1 eV in a barrier changes a rate 49-fold at 25 °C and 5.6-fold at 400 °C.", "hopping on the terrace": {"prefactor": "4.2e12, 4.2e12, 4.1e12, 4.1e12 (from vibrations of 3.5, 3.5 and 7.4 THz at the site, and 3.9 and 5.7 THz across the saddle)", "r²SCAN+rVV10": "4.1e4, 1.7e6, 1.1e8, 1.2e9", "PBEsol": "7.7e3, 4.3e5, 4.3e7, 5.5e8", "RPBE": "6.1e4, 2.3e6, 1.4e8, 1.4e9", "fastest_over_slowest": "7.9, 5.2, 3.2, 2.5"}, "hopping along the step's foot": {"prefactor": "1.6e12, 1.6e12, 1.6e12, 1.6e12 (from vibrations of 2.4, 3.2 and 5.9 THz at the site, and 5.0 and 5.8 THz across the saddle)", "r²SCAN+rVV10": "1.7e4, 6.8e5, 4.5e7, 4.7e8", "PBEsol": "2.0e2, 2.0e4, 3.6e6, 6.5e7", "RPBE": "9.5e3, 4.3e5, 3.2e7, 3.6e8", "fastest_over_slowest": "85, 35, 13, 7.1"}, "descending by a hop": {"prefactor": "3.6e12, 3.6e12, 3.6e12, 3.5e12 (from vibrations of 3.3, 3.6 and 7.4 THz at the site, and 3.8 and 6.5 THz across the saddle)", "r²SCAN+rVV10": "1.9e0, 5.4e2, 3.5e5, 1.3e7", "PBEsol": "1.1e-2, 9.3e0, 1.9e4, 1.3e6", "RPBE": "3.3e1, 5.4e3, 1.8e6, 4.6e7", "fastest_over_slowest": "2.9e3, 5.9e2, 94, 34"}, "descending by exchange": {"prefactor": "4.2e12, 4.2e12, 4.1e12, 4.1e12 (assumed to be that for hopping on the terrace, so these rates may be tenfold off or more)", "r²SCAN+rVV10": "8.8e0, 1.9e3, 9.1e5, 2.8e7", "PBEsol": "7.8e0, 1.8e3, 8.5e5, 2.6e7", "RPBE": "2.0e0, 5.9e2, 3.9e5, 1.4e7", "fastest_over_slowest": "4.4, 3.3, 2.3, 1.9"}}, "sites_and_saddles_in_r²SCAN+rVV10": {"terrace site": {"nearest_neighbours_A": "1 Re at 2.40, 2 Re at 2.41", "distance_beyond_the_edge's_row_A": -3.86, "height_over_the_edge's_row_A": 1.91, "most_displaced_atom_of_the_slab": "Re, by 0.13 Å", "adatom's_Bader_charge_e": -0.33, "adatom's_Hirshfeld_moment_muB": 0.0, "change_in_the_work_function_eV": -0.29, "atoms_around_the_adatom_A": "Ru 0.00 0.00 0.00; Re 0.00 2.00 -1.33; Re 1.44 -0.39 -1.90; Re -1.44 -0.39 -1.90; Re 0.00 -2.64 -2.53; Re 2.76 1.95 -1.47; Re -2.77 1.95 -1.47; Re 0.00 0.90 -3.78"}, "saddle on the terrace": {"energy_over_the_terrace_site_eV": 0.474, "nearest_neighbours_A": "1 Re at 2.36, 1 Re at 2.38, 1 Re at 2.77", "distance_beyond_the_edge's_row_A": -3.36, "height_over_the_edge's_row_A": 1.96, "most_displaced_atom_of_the_slab": "Re, by 0.16 Å", "adatom's_Bader_charge_e": -0.29, "adatom's_Hirshfeld_moment_muB": 1.05, "cell's_moment_muB": 1.14, "change_in_the_work_function_eV": -0.3, "adatom's_rough_share_of_the_motion_along_the_path": 0.89, "atoms_around_the_adatom_A": "Ru 0.00 0.00 0.00; Re 0.95 1.55 -1.51; Re -0.59 -0.94 -2.11; Re -1.86 1.42 -1.48; Re 2.22 -0.82 -2.11; Re -0.49 3.73 -1.16; Re -3.29 -0.81 -2.17; Re 0.86 0.42 -3.96"}, "site at the brink": {"energy_over_the_terrace_site_eV": 0.068, "nearest_neighbours_A": "2 Re at 2.40, 1 Re at 2.43", "distance_beyond_the_edge's_row_A": -1.44, "height_over_the_edge's_row_A": 1.87, "most_displaced_atom_of_the_slab": "Re, by 0.13 Å", "adatom's_Bader_charge_e": -0.33, "adatom's_Hirshfeld_moment_muB": 0.0, "change_in_the_work_function_eV": -0.26, "atoms_around_the_adatom_A": "Ru 0.00 0.00 0.00; Re 1.44 -0.46 -1.86; Re -1.44 -0.46 -1.86; Re 0.00 1.94 -1.47; Re 2.77 1.81 -1.50; Re -2.77 1.81 -1.50; Re 0.00 -2.70 -2.51; Re 0.00 0.87 -3.75"}, "saddle of the descent by a hop": {"energy_over_the_terrace_site_eV": 0.795, "nearest_neighbours_A": "2 Re at 2.34", "distance_beyond_the_edge's_row_A": 0.53, "height_over_the_edge's_row_A": 1.86, "most_displaced_atom_of_the_slab": "Re, by 0.12 Å", "adatom's_Bader_charge_e": -0.23, "adatom's_Hirshfeld_moment_muB": 1.17, "cell's_moment_muB": 1.19, "change_in_the_work_function_eV": -0.24, "adatom's_rough_share_of_the_motion_along_the_path": 0.97, "atoms_around_the_adatom_A": "Ru 0.00 0.00 0.00; Re -1.43 -0.15 -1.85; Re 1.43 -0.15 -1.85; Re 0.00 -2.33 -2.38; Re 0.00 1.28 -3.63; Re -2.75 -2.36 -2.40; Re 2.75 -2.36 -2.40"}, "saddle of the descent by exchange": {"energy_over_the_terrace_site_eV": 0.758, "nearest_neighbours_A": "1 Re at 2.37, 2 Re at 2.47", "distance_beyond_the_edge's_row_A": -0.74, "height_over_the_edge's_row_A": 1.42, "most_displaced_atom_of_the_slab": "Re, by 1.00 Å, with its neighbours 1 Ru at 2.37, 2 Re at 2.41 Å", "adatom's_Bader_charge_e": -0.37, "adatom's_Hirshfeld_moment_muB": 0.3, "cell's_moment_muB": 0.32, "change_in_the_work_function_eV": -0.16, "adatom's_rough_share_of_the_motion_along_the_path": 0.34, "atoms_around_the_adatom_A": "Ru 0.00 0.00 0.00; Re 0.00 2.05 -1.20; Re -1.38 -1.24 -1.63; Re 1.38 -1.24 -1.63; Re -2.82 1.00 -1.18; Re 2.82 1.00 -1.18; Re 0.00 0.13 -3.47; Re 0.00 -3.48 -2.24; Re 1.45 2.45 -3.08; Re -1.45 2.45 -3.08"}, "site at the step's foot": {"energy_over_the_terrace_site_eV": -0.73, "nearest_neighbours_A": "3 Re at 2.55, 2 Re at 2.67", "distance_beyond_the_edge's_row_A": 2.43, "height_over_the_edge's_row_A": -0.13, "most_displaced_atom_of_the_slab": "Re, by 0.20 Å", "adatom's_Bader_charge_e": -0.34, "adatom's_Hirshfeld_moment_muB": 0.0, "change_in_the_work_function_eV": -0.08, "atoms_around_the_adatom_A": "Ru 0.00 0.00 0.00; Re -1.41 1.30 -1.68; Re 1.41 1.30 -1.68; Re 0.00 -1.05 -2.33; Re -1.38 -2.25 -0.44; Re 1.39 -2.24 -0.44; Re -2.76 -0.99 -2.16; Re 2.77 -0.99 -2.16; Re 0.00 3.62 -1.28; Re 0.00 1.03 -3.97"}, "saddle along the step's foot": {"energy_over_the_terrace_site_eV": -0.259, "nearest_neighbours_A": "1 Re at 2.37, 1 Re at 2.44, 2 Re at 2.74", "distance_beyond_the_edge's_row_A": 2.23, "height_over_the_edge's_row_A": 0.03, "most_displaced_atom_of_the_slab": "Re, by 0.15 Å", "adatom's_Bader_charge_e": -0.19, "adatom's_Hirshfeld_moment_muB": 0.99, "cell's_moment_muB": 1.07, "change_in_the_work_function_eV": -0.11, "adatom's_rough_share_of_the_motion_along_the_path": 0.89, "atoms_around_the_adatom_A": "Ru 0.00 0.00 0.00; Re 0.00 -2.31 -0.52; Re 0.00 1.60 -1.84; Re -1.37 -0.76 -2.25; Re 1.37 -0.76 -2.25; Re -2.77 -2.12 -0.52; Re 2.78 -2.12 -0.52; Re -2.75 1.58 -1.90; Re 2.76 1.58 -1.91"}}, "clean_surface": {"work_function_eV": {"r²SCAN+rVV10": 4.77, "PBEsol": 4.76, "RPBE": 4.51}}, "free_atom": {"moment_muB": {"r²SCAN+rVV10": 4.0, "PBEsol": 4.0, "RPBE": 4.0}}, "run_times": ["r²SCAN+rVV10 relaxation of a bulk metal in the DFT code (2 atoms): 15 s on 8 vCPUs (AMD EPYC).", "r²SCAN+rVV10 relaxation of a clean slab (108 atoms): 2,513 s on 16 vCPUs (AMD EPYC 9755).", "search for sites and paths on the learned potential PET-MAD-S v1.6.0 (109 atoms): 530 s on 8 vCPUs (AMD EPYC).", "r²SCAN+rVV10 single points that steer the search in the DFT code, 5 runs (109 atoms): 25 to 35 s each on one H100.", "search for sites and paths on the learned potential PET-MAD-S v1.6.0, corrected to the DFT points so far, 6 runs (109 atoms): 235 to 978 s each on 8 vCPUs (AMD EPYC, Intel Xeon).", "r²SCAN+rVV10 points that settle a minimum, and its search for lower states, in the DFT code, 4 runs (109 atoms): 71 to 98 s each on one H100.", "r²SCAN+rVV10 points that settle a saddle, and its search for lower states, in the DFT code, 4 runs (109 atoms): 78 to 176 s each on one H100.", "r²SCAN+rVV10 single point of a clean slab, with the search for lower states, in the DFT code (108 atoms): 2,092 s on 16 vCPUs (AMD EPYC 9755).", "r²SCAN+rVV10 states of a free atom in the DFT code (1 atoms): 40 s on 8 vCPUs (AMD EPYC).", "r²SCAN+rVV10 single points for the adatom's vibrations in the DFT code, 6 runs (109 atoms): 33 to 68 s each on one H100.", "PBEsol relaxation of a bulk metal in the DFT code (2 atoms): 9 s on 8 vCPUs (AMD EPYC).", "PBEsol relaxation of a clean slab, 2 runs (108 atoms): 116 to 790 s each on 16 vCPUs (AMD EPYC, AMD EPYC 9755).", "PBEsol single point of a clean slab, with the search for lower states, in the DFT code (108 atoms): 512 s on 16 vCPUs (AMD EPYC).", "PBEsol states of a free atom in the DFT code (1 atoms): 14 s on 8 vCPUs (AMD EPYC).", "PBEsol points that settle a minimum, and its search for lower states, in the DFT code, 3 runs (109 atoms): 51 to 69 s each on one H100.", "PBEsol points that settle a saddle, and its search for lower states, in the DFT code, 4 runs (109 atoms): 66 to 88 s each on one H100.", "RPBE relaxation of a bulk metal in the DFT code (2 atoms): 8 s on 8 vCPUs (AMD EPYC).", "RPBE relaxation of a clean slab, 2 runs (108 atoms): 121 to 845 s each on 16 vCPUs (AMD EPYC, AMD EPYC 9755).", "RPBE single point of a clean slab, with the search for lower states, in the DFT code (108 atoms): 647 s on 16 vCPUs (AMD EPYC).", "RPBE states of a free atom in the DFT code (1 atoms): 16 s on 8 vCPUs (AMD EPYC).", "RPBE points that settle a minimum, and its search for lower states, in the DFT code, 3 runs (109 atoms): 56 to 80 s each on one H100.", "RPBE points that settle a saddle, and its search for lower states, in the DFT code, 4 runs (109 atoms): 54 to 205 s each on one H100.", "RPBE single points that steer the search in the DFT code, 6 runs (109 atoms): 13 to 37 s each on one H100."]}